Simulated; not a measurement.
{"formula": "Ba2Cu2HfSe5", "space_group": "C2/m", "property": "infrared spectrum", "method": {"name": "r²SCAN+rVV10, from the harmonic vibrations at Γ and the Born charges, with the response to a field in r²SCAN", "program": "dft", "known_error": "In our tests of r²SCAN on 200 measured infrared and Raman lines of 41 crystals, half of the frequencies were within 1.6% and nine in ten within 7%, soft ones worst, but no intensity was compared with a measurement."}, "notes": ["By symmetry, the optical modes are 8Ag + 4Bg, seen in Raman spectra alone; and 5Au + 10Bu, seen in infrared spectra alone.", "Only a few kinds of bond are examined in naming a mode's motion, so it may also stretch others.", "The lines are at their harmonic, transverse frequencies. Stability away from Γ wasn't calculated. Intensities are areas, averaged over directions and for a mole of the formula as it's written. A relative one has the largest as 100, and is null where symmetry forbids the line. Brackets give the direction of the field that is absorbed. Only the main shares of the kinetic energy are given.", "The values leave out spin–orbit coupling.", "The remaining notes are on the crystal's structure and ground state.", "r²SCAN+rVV10 puts Cu's and Ag's filled d levels too high, so such a compound's gap is typically 0.6 to 1.1 eV too narrow, and can close."], "caution": "Some of these results are doubtful; see the notes after them.", "values": {"infrared_active_lines": 15, "strongest_line_cm-1": null}, "structure": {"cell": {"a": 14.04, "b": 4.093, "c": 9.504, "beta": 115.76}, "sites": [["Ba", "4i", 0.1759, 0, 0.7024], ["Cu", "4i", 0.4499, 0, 0.7147], ["Hf", "2a", 0, 0, 0], ["Se", "2d", 0, 0.5, 0.5], ["Se", "4i", 0.1454, 0, 0.2996], ["Se", "4i", 0.3864, 0, 0.0511]], "relaxed_in": "r²SCAN+rVV10", "starting_structure": "a calculated one, made by putting other elements into a structure from the Materials Project or the Crystallography Open Database and relaxing it with the learned potential PET-OMat"}, "ground_state": {"method": "r²SCAN+rVV10", "program": "dft", "energy_above_hull_meV_per_atom": 0, "magnetic_order": "none"}, "notes_on_the_results": {"notes": ["In r²SCAN+rVV10 the gap is only 0.21 eV, under the 0.3 eV that we ask of an infrared spectrum. So the spectrum's numbers are only as calculated, and none but the number of lines counts as a value.", "The second strongest line, at 140 cm⁻¹, is 83% as strong as the strongest, so a small error could make them change places.", "The Born charges, as means over directions and each element's atoms, are 2.95 for Ba, 0.53 for Cu, 5.17 for Hf and −2.43 for Se. A line's dipole needn't follow from the mean Born charges, since their principal values run from 2.50 to 3.79 for Ba, from 0.18 to 1.00 for Cu, from 2.56 to 7.33 for Hf and from −3.76 to −1.56 for Se."]}, "run_times": {"this_property": ["r²SCAN+rVV10 finite-difference Γ-point phonons with their ground state (10 atoms, 189 k-points): 3.8 min on 16 vCPUs (Intel Xeon).", "r²SCAN DFPT permittivity and Born charges with their ground state (10 atoms, 189 k-points, 750-point k-mesh for the density and further k-points of its own for the field's response): 4.0 min on 16 vCPUs (Intel Xeon).", "Together these used 2.1 vCPU-hours."]}}